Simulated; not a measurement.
{"fragment": "N2", "formula": "N2", "covered_by": "F*, 12 in the cell, or 11.8 a nm²", "face": "Ru(0001)", "about": "Part of a network of reactions for the thermal atomic layer deposition of Ru on itself. The slab was cut from the crystal at rev-vdW-DF2's lattice (a = 2.711, c = 4.276 Å), and is 6.4 Å thick, with its lowest 50% of atoms held. In rev-vdW-DF2's tests of this slab with Cl, CO and an adatom, a finer k-mesh than the energies' moved an energy of adsorption by up to 0.01 eV (0.5%), a wider cell (where the site was the same) by 0.01 eV (0.6%), and more held layers by 0.07 eV (3.3%), where the percentages are of those energies' mean size.", "method": "Plane-wave PAW DFT in our DFT code. rev-vdW-DF2 made the structures and vibrations, from starts that learned potentials proposed, and r²SCAN+rVV10, optB88-vdW and RPBE are single points on those structures. optB88-vdW is close kin to rev-vdW-DF2, so their agreement shows little. RPBE has no dispersion, so it binds large fragments too weakly, to the slab and to each other. A star marks what is adsorbed. Energies are electronic, with no zero-point energy unless they say so. PET-MAD ran with D3 dispersion. The slab is Ru64, with its lowest 32 atoms held, in a cell of 1.02 nm² by 25 Å, with a dipole correction. Its k-mesh is 2×2 shifted for structures and 3×3 shifted for energies, which are extrapolated from a Gaussian smearing of 0.2 eV. Each energy had a search for lower electronic states. rev-vdW-DF2's also tested for a magnet, and the other methods have spin only where it found one. In a bond or a structure the slab's atoms are marked (s) and the layer's (l), and z is from the slab's highest atom under the layer alone. Atoms count as bonded within 1.22 times the sum of their covalent radii plus 0.1 Å, and hollows of different stacking aren't told apart. Wavenumbers are with the slab held still, so by the reduced mass the stretch of a bond to one of its atoms is too low, by up to about half where that atom is much the lighter. The layer is held still too, so the stretch of a heavy atom's bond to one of its light atoms can be several times too low. The layer's copies are spectators, and whatever the equation names is added to them. Every structure has that same count, which stay whole on the slab but are arranged anew, and its energy is taken against the layer alone, as its own search arranged it, which needn't be the lowest way. What is added can squeeze the spectators into the rest of a small cell, which can cost more than on a wide face at this coverage. Only a metal atom that is added, bare or in a complex, may bond to spectators, and not if one of its ligands is their like. Any other bond to one counts as another species, and so as another step. Whether such a layer would form, or last at a process's temperature, isn't tested here.", "the_layer_alone_in_rev-vdW-DF2": {"copies_by_their_bonds": {"F to 3 Ru": 8, "F to 1 Ru": 4}}, "known_errors": ["Against 9 binding energies of H, O and small molecules on Ru, Rh and Ir, derived from measurements, the mean absolute error was 0.33 eV (29% of the mean size) in rev-vdW-DF2, 0.49 (43%) in r²SCAN+rVV10, 0.33 (29%) in optB88-vdW and 0.29 (25%) in RPBE. In rev-vdW-DF2, all of them were too strong. RPBE's error is mostly that of NH₃ and two alkanes, which it binds too weakly or not at all. In rev-vdW-DF2, 7 differences between them of over 0.2 eV (0.61 on average) were 25% off, and 100% had the right sign. So rev-vdW-DF2 missed our pass mark (0.2 eV and 25%, with differences under 50% off and 85% right in sign). Trends between faces are barely tested. No measured case had a halogen, a precursor or a large ligand, or was on Mo or a compound.", "That check is of clean faces. Among spectators only two values were checked, water's binding among O on Ru and CO's barrier to burning among O on Rh (with 0.44 of a layer, against the measured 0.5), and the mean absolute error was 0.18 eV (20% of the mean size) in rev-vdW-DF2, 0.33 (37%) in r²SCAN+rVV10, 0.18 (21%) in optB88-vdW and 0.27 (30%) in RPBE. These are too few for a pass.", "A lower arrangement may exist. A fragment that is no step's reactant has seldom had such a start.", "Of 161 random states and tops on covered faces, a search twice as long from another seed found one lower by over 0.1 eV for 29 (18%), by 1.12 eV at most, and only a higher one for 25. It found one for 1 of the 2 that had none.", "In 14 random cases with no spin in the narrower cells, VASP's r²SCAN+rVV10 gave the saddles' heights over their two ends within 0.008 eV of this program's on average (1.0% of their mean size), and 0.04 eV at worst."], "search": "The learned potential PET-MAD relaxed 56 starts, and then 32 changes to the lowest. Another learned potential relaxed the lowest again. DFT relaxed 5 of the proposed structures.", "reaction": "N2(g) → N2*", "its_energy_eV": {"covered": {"rev-vdW-DF2": -0.4, "r²SCAN+rVV10": -0.36, "optB88-vdW": -0.41, "RPBE": 0.18, "range": "0.59 eV, 175% of their mean size (0.05 eV without RPBE)", "signs": "differ, but only by RPBE's"}, "clean": {"rev-vdW-DF2": -0.74, "r²SCAN+rVV10": -0.84, "optB88-vdW": -0.73, "RPBE": -0.31}}, "rise_from_the_clean_face_eV": {"rev-vdW-DF2": 0.34, "r²SCAN+rVV10": 0.48, "optB88-vdW": 0.32, "RPBE": 0.48, "range": "0.16 eV, 40% of their mean size (0.16 eV without RPBE)", "signs": "agree"}, "in_rev-vdW-DF2": {"bonded": "N to 1 Ru", "bonded_on_the_clean_face": "N to 1 Ru", "bonds_to_the_slab_Å": {"N1–Ru(s)": [2.04]}, "own_bonds_Å": {"N1–N2": 1.11}, "bader_charge_e": -0.01, "bader_charges_e": {"N1": -0.2, "N2": 0.19}, "work_function_eV": {"the_layer_alone": 7.5, "with_it": 7.53}, "wavenumbers_cm-1": "82 95 276 308 318 2251", "to_the_nearest_spectators_Å": ["N1–F(l) 2.80", "N1–F(l) 2.80", "N1–F(l) 3.03"], "structure_Å": "N1 0.00 0.00 2.03; N2 -0.07 -0.04 3.14; Ru(s) 0.08 0.04 -0.01; F(l) 2.79 -0.09 1.87; F(l) 1.32 2.47 1.87; F(l) -2.62 1.46 1.59"}, "run_times": ["a search for a fragment's layers with the learned potential PET-MAD (88 atoms): 1,569 s on 16 vCPUs (AMD EPYC).", "anneals by molecular dynamics, and relaxations with a learned potential, and not DFT (76 atoms): 120 s on one shared H100.", "relaxations with a learned potential, and not DFT, 2 runs (76 to 78 atoms): 2 s each on one shared H100.", "rev-vdW-DF2 relaxation of a slab in our DFT code, 9 runs (76 to 78 atoms): 44 to 410 s each on 16 vCPUs (AMD EPYC, Intel Xeon).", "rev-vdW-DF2 single point on a slab in our DFT code, with a search for lower electronic states, 4 runs (76 to 78 atoms): 115 to 426 s each on 16 vCPUs (AMD EPYC, Intel Xeon).", "a search for a fragment's poses with the learned potential PET-MAD (66 atoms): 91 s on 16 vCPUs (AMD EPYC).", "a search for a fragment's poses among spectators with the learned potential PET-MAD (78 atoms): 375 s on 16 vCPUs (Intel Xeon).", "r²SCAN+rVV10 single point on a slab in our DFT code, with a search for lower electronic states, 2 runs (76 to 78 atoms): 130 to 182 s each on 16 vCPUs (AMD EPYC).", "optB88-vdW single point on a slab in our DFT code, with a search for lower electronic states, 2 runs (76 to 78 atoms): 162 to 207 s each on 16 vCPUs (Intel Xeon).", "RPBE single point on a slab in our DFT code, with a search for lower electronic states, 2 runs (76 to 78 atoms): 51 to 60 s each on 16 vCPUs (AMD EPYC).", "rev-vdW-DF2 force constants of an adsorbate by finite differences in our DFT code (78 atoms): 265 s on 16 vCPUs (AMD EPYC)."]}